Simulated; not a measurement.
{"formula": "Tm2V2O7", "space_group": "Fd-3m", "property": "magnetic ground state among collinear orders", "method": {"name": "r²SCAN+U (U = 1 eV on V)", "program": "our DFT code", "known_error": "On oxides and halides with a U in our tests, it told rightly whether a magnet has a net moment or is an antiferromagnet in 158 of 184, missed measured ordered moments by 0.3 μB on average, and gave an order to 10 of 11 that really have none. Its competing phases and elements may have used one too. Put on one zero, their energies agreed within 0.13 meV per atom in nine of ten, but about one magnetic run in fifty ended in another state."}, "notes": ["The moments are spins alone, and a site's is that within a sphere whose radius is about 0.4 of its atom's shortest bond.", "Tm is calculated as trivalent, with its 4f electrons held in the core, so their moment and levels are left out. Its PAW file is pslibrary's, regenerated with an added f projector that was set by agreement with VASP.", "Tm's empty 4f level may really lie below the conduction band, and narrow the gap.", "A U can give moments to a compound with one d electron that really has none, as it does the metal SrVO₃, and VO₂, whose ions really pair."], "caution": "Some of these results are doubtful; see the notes after them.", "structure": {"origin_choice": 2, "cell": {"a": 9.903}, "sites": [["Tm", "16c", 0, 0, 0], ["V", "16d", 0.5, 0.5, 0.5], ["O", "8a", 0.125, 0.125, 0.125], ["O", "48f", 0.4176, 0.125, 0.125]], "relaxed_in": "r²SCAN+U (U = 1 eV on V)", "starting_structure": "a calculated one from the Materials Project"}, "values": {"magnetic_order_without_4f_moments": "ferromagnetic", "kind_of_order_is_decided_in_this_method": true, "net_moment_without_4f_moments_μB_per_formula_unit": 2.0, "magnetisation_without_4f_moments_T": 0.19, "site_moments_without_4f_moments_μB": {"V": 0.84}, "list_of_orders": [{"order": "parallel spins", "energy_meV_per_magnetic_atom": 0}, {"order": "spins opposed in 1/4 of the V–V pairs at 3.50 Å and half at 6.06 Å", "energy_meV_per_magnetic_atom": 5.9}, {"order": "spins opposed in 1/3 of the V–V pairs at 3.50 Å and 2/3 at 6.06 Å", "energy_meV_per_magnetic_atom": 7.9}, {"order": "spins opposed in 2/3 of the V–V pairs at 3.50 Å and 2/3 at 6.06 Å", "energy_meV_per_magnetic_atom": 14.5}]}, "measured": ["The measured magnetic order of its V atoms is ferromagnetic (quoted by Ichikawa et al., arXiv:cond-mat/0502020, 2005).", "A real order can be non-collinear, or repeat over a longer distance than any of the few arrangements that are calculated."], "ground_state": {"method": "r²SCAN+U", "program": "our DFT code", "energy_above_hull_meV_per_atom": 33}, "notes_on_the_results": {"notes": ["By their coarse meshes of k-points, the list's energies can be several meV off.", "Learned potentials relaxed some other structures of this formula and put them higher, and DFT didn't calculate them, so one may still be lower.", "This is the lowest state found from six collinear starts. The list's distances and energies, per V, are from rougher runs with fewer k-points, on the structure relaxed from parallel spins. With the full k-points, and relaxed only where that promised a gain, the best other state lies 5.9 meV per V higher. The list leaves out further states, from +15.0 up.", "The electrons with a U may settle in several states, and this is the lowest that a search found in this cell."]}}